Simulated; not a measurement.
{"formula": "Mg2Cr2O7", "space_group": "C2/m", "property": "effective masses", "method": {"name": "r²SCAN+U without spin–orbit coupling or phonons, as the bare bands' conductivity masses, averaged over each edge's carriers at 300 K", "program": "The DFT code and BoltzTraP2 26.3.1"}, "notes": ["A carrier's mass is the harmonic mean over directions.", "The distance to the next band is the least at one k-point, among the states within 0.1 eV of the edge.", "A density-of-states mass is that of one band with both spins which would hold as many carriers.", "The moments are held in their order, which a real crystal may have lost at 300 K. Another order, even of nearly the same energy, can halve or double a heavy mass.", "These masses can depend strongly on the U, and with the same U two codes differed by a quarter in one of our tests. Real carriers in such a crystal may hop as small polarons, which are left out.", "Coordinates of k are in the reciprocal axes of the conventional cell.", "The remaining notes are on the crystal's structure and ground state.", "r²SCAN+U can choose the wrong magnetic order, or give one to a crystal that really has none."], "caution": "Some of these results are doubtful; see the notes after them.", "values": {"electron_mass_mₑ": 2.5, "electron_masses_by_direction_mₑ": {"at 20° from [10−1]": 1.3, "along b": 2.8, "at 8° from [101]": 11}, "electron_density_of_states_mass_mₑ": 2.4, "effective_density_of_conduction_states_at_300_K_per_cm3": 9.5e+19, "conduction_bottom_at": "Γ", "distance_to_the_next_conduction_band_of_its_spin_eV": 0.04, "distance_to_the_conduction_bottom_of_the_other_spin_eV": 1.28, "hole_mass_mₑ": 4.8, "hole_masses_by_direction_mₑ": {"at 4° from the normal to the bc plane": 2.8, "at 4° from c": 5.9, "along b": 11}, "hole_density_of_states_mass_mₑ": 4.7, "effective_density_of_valence_states_at_300_K_per_cm3": 2.6e+20, "valence_top_at": "zone-boundary point k = (0, 1, 0)", "distance_to_the_next_valence_band_of_its_spin_eV": 0.0, "distance_to_the_valence_top_of_the_other_spin_eV": 1.31}, "structure": {"cell": {"a": 6.109, "b": 8.725, "c": 4.924, "beta": 100.74}, "sites": [["Mg", "4g", 0, 0.3161, 0], ["Cr", "4i", 0.2511, 0, 0.3893], ["O", "2c", 0, 0, 0.5], ["O", "4i", 0.4227, 0, 0.7191], ["O", "8j", 0.2258, 0.1638, 0.2032]], "relaxed_in": "r²SCAN+U (U = 1 eV on Cr)", "starting_structure": "a calculated one from the Alexandria database"}, "ground_state": {"method": "r²SCAN+U", "program": "dft", "energy_above_hull_meV_per_atom": 80, "magnetic_order": "ferromagnetic", "kind_of_order_is_decided_in_this_method": false}, "notes_on_the_results": {"notes": ["The gap of these bands, 0.42 eV, is well under HSE06's, 0.99, but HSE06 can overstate the gaps of such compounds, so either may be the nearer.", "The real crystal may be a metal, without these band edges.", "The remaining notes are on the crystal's structure and ground state.", "The crystal's relaxation moved far from the starting structure.", "The crystal's relaxation began in space group C2/c with 22 atoms in the primitive cell, and ended within 0.03 Å of the higher symmetry of space group C2/m.", "Another structure of this formula, one built by analogy with a form of Mg₂V₂O₇, in space group P-1, lies 33 meV per atom below the crystal.", "The magnetic order is undecided, since the lowest states are too close to rank with confidence.", "In our tests on oxides of tetravalent or pentavalent Cr, so narrow a gap in r²SCAN with a U was typically a quarter of HSE06's. So it may be several times too narrow, though the only one that we could set against measurement was too wide."], "on_the_method": {"known_error": "We have no test on magnets or on bands as narrow as its holes', whose masses depend strongly on the functional and the U, and whose real carriers often hop as small polarons."}}, "run_times": {"this_property": ["r²SCAN+U single point with band energies, 5 runs (11 atoms, 288 k-points, spin-polarised): from 9 s (bands at 269 k-points) to 43 s (bands at 320 k-points) on 16 vCPUs, summing to 1.8 min.", "BoltzTraP2, band interpolation and Boltzmann transport (11 atoms, 4 bands, 651 irreducible k-points): 10 s on 4 vCPUs (AMD EPYC).", "Together these used 29 vCPU-minutes."]}}